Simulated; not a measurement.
{"formula": "BaFe4Sb2O12", "space_group": "I4/m", "property": "Bader charges", "method": {"name": "r²SCAN+U (U = 2.5 eV on Fe), with Bader's analysis of the density", "program": "our DFT code", "known_error": "In our tests on over 100 crystals, our DFT code's and VASP's mean charges of an element differed by 0.01 e in the median, and by about 0.3 e at most, in perchlorates, where our DFT code's match a calculation with all the electrons."}, "notes": ["A Bader charge is not an oxidation state: in a salt it's usually smaller, and in an alloy it also counts how the atoms share the space.", "Our own script averages the atoms' charges, and gives any maximum of the density on a bond between two like atoms of a non-metal or metalloid to those atoms.", "The values leave out spin–orbit coupling.", "The remaining notes are on the crystal's structure and ground state.", "In our tests on oxides, the gap in r²SCAN with a U missed measured ones by 0.5 eV on average, and was about as often too wide as too narrow.", "r²SCAN+U can choose the wrong magnetic order, or give one to a crystal that really has none."], "structure": {"cell": {"a": 10.194, "c": 9.174}, "sites": [["Ba", "4e", 0, 0, 0.2219], ["Fe", "16i", 0.1482, 0.3374, 0.1657], ["Sb", "8h", 0.1684, 0.652, 0], ["O", "8h", 0.1535, 0.1965, 0], ["O", "8h", 0.1585, 0.4609, 0], ["O", "16i", 0.0427, 0.67, 0.165], ["O", "16i", 0.1523, 0.2011, 0.3371]], "relaxed_in": "r²SCAN+U (U = 2.5 eV on Fe)", "starting_structure": "a guess, made by putting other elements into another crystal's structure, and relaxing or resizing it with learned potentials"}, "values": {"mean_charges_e": {"Ba": 1.7, "Fe": 1.94, "Sb": 3.06, "O": -1.3}, "mean_basin_volumes_Å3": {"Ba": 26.6, "Fe": 7.6, "Sb": 9.0, "O": 13.5}}, "ground_state": {"method": "r²SCAN+U", "program": "our DFT code", "energy_above_hull_meV_per_atom": 11, "magnetic_order": "antiferromagnetic"}, "run_times": {"this_property": ["Our DFT code, r²SCAN+U single point with Bader charges (38 atoms, 96 k-points, spin-polarised): 1.8 min on 16 vCPUs (AMD EPYC)."]}}